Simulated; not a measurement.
{"formula": "RbKFe2S4", "space_group": "C2", "property": "refractive index and optical absorption", "method": {"name": "r²SCAN+rVV10 by independent particles, moved to HSE06's gap, without excitons, local fields, phonons or spin–orbit coupling", "program": "dft", "known_error": "We have no test on magnets, and in our tests on 54 other crystals with direct gaps over 1.2 eV, it missed the refractive index measured below the gap by 3% on average."}, "notes": ["In a magnet one shift for all transitions is crude, and those within an ion's own shell, which colour many such crystals, are missing.", "HSE06 can open a false gap in a magnetic chalcogenide, pnictide or intermetallic compound of V, Cr, Fe, Co or Ni that is really a metal, or make a real gap far too wide: in one of our tests three times the measured one.", "The onsets share the error of HSE06's gap. In our tests on 44 magnetic insulators of 3d metals, HSE06 missed the measured gap, mostly an edge of absorption, by 0.7 eV on average, and was usually too wide.", "Coordinates of k are in the reciprocal axes of the conventional cell.", "The remaining notes are on the crystal's structure and ground state.", "Without a U, the gap in r²SCAN+rVV10 of a compound with moments on an open d shell can be several times too narrow.", "r²SCAN+rVV10 can choose the wrong magnetic order, or give one to a crystal that really has none."], "values": {"refractive_index_at_long_wavelengths": 2.25, "electronic_permittivity": 5.08, "refractive_index_at_589_nm": 2.48, "refractive_index_at_589_nm_by_polarisation": {"along b": 2.32, "nearly perpendicular to the bc plane": 2.39, "at 5° from c": 2.72}, "birefringence_at_long_wavelengths": 0.295, "birefringence_at_589_nm": 0.402, "abbe_number": null, "onset_of_direct_absorption_at_1_per_μm_eV": 2.63, "onset_above_band_gap_eV": 0.18, "onset_of_direct_absorption_at_10_per_μm_eV": 3.0, "direct_absorption_at_589_nm_per_μm": 0, "efficiency_of_an_ideal_solar_cell_0.5_μm_thick_by_direct_absorption_percent": 9.1}, "structure": {"cell": {"a": 7.055, "b": 11.414, "c": 5.419, "beta": 112.82}, "sites": [["Rb", "2a", 0, 0, 0], ["K", "2b", 0, 0.2858, 0.5], ["Fe", "2a", 0, 0.6415, 0], ["Fe", "2b", 0, 0.6477, 0.5], ["S", "4c", 0.192, 0.5354, 0.3522], ["S", "4c", 0.1965, 0.752, 0.8543]], "relaxed_in": "r²SCAN+rVV10", "starting_structure": "a calculated one from the Open Quantum Materials Database"}, "ground_state": {"method": "r²SCAN+rVV10", "program": "dft", "energy_above_hull_meV_per_atom": 3, "magnetic_order": "ferrimagnetic"}, "notes_on_the_results": {"notes": ["Every transition is moved up by 1.19 eV, which makes the least direct gap 2.62 eV, as in HSE06. The band gap in HSE06 is 2.45 eV, and without phonons nothing is absorbed between the two.", "The transition across r²SCAN+rVV10's least direct gap, at the zone-boundary point k = (0, 0, 0.5), is weak: its Kane energy 2|p|²/m is 0.56 eV, as a mean over polarisations. That is summed over the 2 transitions within about 0.03 eV of the lowest. The first transition at that point whose mean Kane energy is 1 eV or more lies 1.88 eV higher.", "Some polarisation reaches 1 per μm at 2.62 eV, and at 2.94 eV all of them do, a spread of 0.32 eV. The first polarisation lies at 12° from a and the last at 11° from c, 67° apart.", "Up to 10 eV, the mean ε₂, smoothed by 0.1 eV, has peaks of 8.0 at 3.3 eV, 6.3 at 4.0 eV and 3.9 at 5.3 eV.", "The mean index rises by 0.2974 from 656 to 486 nm, for an Abbe number of 5.0, which doesn't count, since the crystal absorbs at or near those wavelengths.", "Sunlight (AM1.5G) offers 6.8 mA/cm² above the band gap of 2.45 eV, of which a film 500 nm thick on a mirror, with no reflection at its front, absorbs 4.6 by direct transitions. With only the radiative loss of a perfect absorber with that gap, a film's efficiency would be 9.1%.", "The remaining notes are on the crystal's structure and ground state.", "Its opposed Fe moments are equal, as in an antiferromagnet, and it counts as ferrimagnetic only because no symmetry relates their sites."]}, "run_times": {"this_property": ["HSE06 single point with band energies (8 atoms, 36 k-points, bands at 4 k-points, spin-polarised): 22 s on 16 vCPUs (Intel Xeon).", "r²SCAN+rVV10 single point with independent-particle optics (8 atoms, 192 k-points, 85 bands, k·p interpolation between the k-points, spin-polarised): 64 s on 16 vCPUs (Intel Xeon).", "r²SCAN+rVV10 single point with independent-particle optics (8 atoms, 192 k-points, 1 k-point for the optics, 23 empty bands, spin-polarised): 57 s on 16 vCPUs (Intel Xeon).", "Together these used 38 vCPU-minutes."]}}